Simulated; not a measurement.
{"material": "TaV₂ on Si(111)", "family": "metallic compounds on silicon and germanium", "design": {"semiconductor": "Si", "face": "(111)", "contact": "TaV2"}, "name": "TaV₂ on Si(111)", "semiconductor": "Si", "semiconductor_face": "(111)", "contact": "TaV2", "contact_structure": "relaxed from COD 1527465", "contact_space_group": "Fd-3m", "spin": "none, so any magnetic order is left out", "terminating_element": null, "segregated_element": null, "method": "Periodic cells of alternating semiconductor and contact, each with two interfaces and its own orientation of the contact, which takes the strain. The learned potential PET-MAD chose each cell's endings and arrangement. Our DFT code then relaxed all but the semiconductor's middle in r²SCAN (PAW, 480 eV). A barrier joins r²SCAN's Fermi level to the bulk's HSE06 band edges through the electrostatic potential in that middle, with spin–orbit coupling in the valence edge. It and the interface energy are means of the cell's two interfaces. The interface energy is against the bulk semiconductor and the strained contact, whose strain energy is the learned potential's, at the chemical potentials given, which are in the middle of any range that is left free, and against the pure element for any added atoms. That with no reservoir has each cell at the potentials that favour it least, of those that the two crystals allow. A relaxation has settled once its forces are under 0.12 eV/Å and the next step promises under 0.03 eV, or once they are under 0.35 eV/Å and two steps have gained under 0.03 eV.", "check_against_measurements": {"summary": "This method failed its comparison with measurements on such contacts. Against published barriers of 12 compound contacts on Si and Ge, half of them sputtered nitrides and most with one reading, it was 0.30 eV off (root mean square). The difference between two contacts was 0.36 eV off, which is worse than the 0.26 eV of predicting none, and had the right sign in only 7 of 18 pairs that differ by 0.2 eV or more. Three of the nitrides, including the worst miss, had an amorphous layer at the interface, which the calculation lacks, but it fails without them too. SiGe and interface energies are unchecked. So these values are this method's, and aren't known to be a real contact's.", "properties": {}}, "notes": ["every interface is clean and at 0 K; the search lets the outer 3 to 4 Å of each crystal mix, which for a reactive metal can take up most or all of the contact, as that may be only 11 Å thick", "the search is short and can miss the lowest arrangement, and the barriers have no image lowering or band bending", "the k-mesh is shifted to leave out the zone's centre, so states at a band's very edge aren't sampled; a negative barrier means that the Fermi level lies in the band, and its size is rough", "VASP supplied the band edges' small steps from the k-mesh to the true extrema, and the spin–orbit shift"], "caution": "Some of these results are doubtful; see the notes after them.", "electron_barrier_eV": 0.38, "hole_barrier_eV": 0.74, "hse06_band_gap_eV": 1.12, "interface_energy_J_per_m2": -0.14, "interface_energy_with_no_reservoir_J_per_m2": -0.05, "values_are": "means over the cells", "cells_without_a_result": 0, "barrier_standard_error_eV": 0.11, "barrier_standard_error_is": "from these cells' scatter", "chemical_potentials_against_the_elements_eV": {"Si": 0.0, "Ta": -0.18, "V": -0.09}, "cells": [{"contact_face": "(111)", "contact_strains_percent": [1.4, 1.4], "area_angstrom2": 89.7, "formula": "Si112Ta26V59", "electron_barrier_eV": 0.49, "hole_barrier_eV": 0.63, "interface_energy_J_per_m2": -0.24, "rough_electron_barriers_at_the_semiconductors_upper_and_lower_faces_from_the_field_in_its_middle_eV": [0.59, 0.39], "depth_of_the_deepest_atom_whose_bonding_differs_from_the_bulks_angstrom": 3.9, "k_mesh": [4, 4, 1], "largest_force_eV_per_angstrom": 0.054, "relaxation_settled": true, "thickest_mixed_layer_angstrom": 3.4, "contact_atoms": 85, "contact_atoms_over_3.6_angstrom_from_the_semiconductors": 46, "structure_from_the_learned_potential": {"lattice_angstrom": [[-1.923, 9.993, 0.0], [-7.693, -6.662, 0.0], [-0.785, -4.925, 37.871]], "species": ["Ta", "Ta", "Ta", "Ta", "V", "V", "V", "V", "Ta", "Ta", "Ta", "Ta", "Si", "V", "V", "V", "V", "V", "V", "V", "V", "V", "V", "V", "Si", "Si", "Si", "Si", "Ta", "Si", "Si", "Si", "Si", "Si", "Si", "Si", "Si", "Si", "V", "Si", "Si", "Si", "Si", "Si", "Si", "Si", "Si", "Si", "Si", "Si", "Si", "Si", "Si", "Si", "Si", "Si", "Si", "Si", "Si", "Si", "Si", "Si", "Si", "Si", "Si", "Si", "Si", "Si", "Si", "Si", "Si", "Si", "Si", "Si", "Si", "Si", "Si", "Si", "Si", "Si", "Si", "Si", "Si", "Si", "Si", "Si", "Si", "Si", "Si", "Si", "Si", "Si", "Si", "Si", "Si", "Si", "Si", "Si", "Si", "Si", "Si", "Si", "Si", "Si", "Si", "Si", "Si", "Si", "Si", "Si", "Si", "Si", "Si", "Si", "Si", "Si", "Si", "Si", "Si", "Si", "Si", "Si", "Si", "Si", "Si", "Si", "Si", "Si", "Si", "Si", "Ta", "Si", "V", "Si", "Si", "Si", "Si", "V", "V", "V", "V", "V", "V", "V", "V", "V", "V", "Si", "Si", "Ta", "Ta", "Ta", "Ta", "V", "V", "V", "V", "Ta", "Ta", "Ta", "Ta", "V", "V", "V", "V", "V", "V", "V", "V", "V", "V", "V", "V", "Ta", "Ta", "Ta", "Ta", "V", "V", "V", "V", "Ta", "Ta", "Ta", "Ta", "V", "V", "V", "V", "V", "V", "V", "V", "V", "V", "V", "V"], "cartesian_positions_angstrom": [[-7.375, -1.768, -15.452], [-4.464, 6.599, -15.357], [-3.489, 1.62, -15.36], [-8.325, 3.297, -15.355], [-6.365, 1.163, -15.019], [-5.43, -3.948, -14.848], [-1.579, -0.618, -14.852], [-2.55, 4.378, -14.815], [-5.428, 3.834, -14.545], [-4.445, -1.172, -14.522], [-1.605, 7.18, -14.51], [-0.625, 2.166, -14.46], [-6.909, -0.374, -13.336], [-5.031, 1.274, -12.882], [-4.006, 7.906, -12.799], [-7.838, 4.674, -12.695], [-7.351, 2.103, -12.819], [-2.604, 0.448, -12.688], [-6.381, -2.756, -12.684], [-3.069, 2.874, -12.634], [-1.033, 4.721, -12.667], [-5.922, 6.31, -12.596], [-2.022, 9.657, -12.573], [-3.433, 5.387, -12.568], [-5.426, 3.882, -12.054], [-0.704, 2.256, -11.96], [-4.491, -1.209, -11.956], [-1.614, 7.08, -11.944], [-6.786, -0.008, -10.846], [-1.749, -0.966, -10.72], [-4.316, 6.653, -10.623], [-4.08, 0.766, -10.613], [-2.192, 3.846, -10.585], [-5.505, -3.864, -10.571], [-7.084, -5.713, -10.457], [-7.495, -2.37, -10.508], [-5.948, 2.387, -10.41], [-8.416, 1.986, -10.449], [-1.783, 1.229, -9.925], [-3.834, 0.063, -8.318], [-3.892, 6.644, -8.305], [-0.008, 0.001, -8.314], [-7.628, -0.02, -8.343], [-1.939, 3.437, -8.265], [-5.718, -3.358, -8.257], [-5.798, 3.271, -8.213], [-7.65, -2.211, -7.472], [-1.909, 7.733, -7.526], [-3.822, -2.174, -7.49], [-3.902, 4.442, -7.47], [-7.702, 4.429, -7.443], [-1.933, 1.179, -7.444], [-5.767, 1.084, -7.411], [-7.693, -2.221, -5.104], [-1.923, 7.773, -5.104], [-5.77, 1.11, -5.104], [-7.693, 4.442, -5.104], [-1.923, 1.11, -5.104], [-3.846, 4.442, -5.104], [-3.846, -2.221, -5.104], [-5.77, -1.11, -4.318], [-7.693, 2.221, -4.318], [-3.846, 2.221, -4.318], [-5.77, 5.552, -4.318], [-7.693, -4.442, -4.318], [-1.923, 5.552, -4.318], [-1.923, -1.11, -4.318], [-5.77, -1.11, -1.963], [-7.693, 2.221, -1.963], [-3.846, 2.221, -1.963], [-5.77, 5.552, -1.963], [-7.693, -4.442, -1.963], [-1.923, 5.552, -1.963], [-1.923, -1.11, -1.963], [-3.846, 0.0, -1.178], [-5.77, 3.331, -1.178], [-1.923, 3.331, -1.178], [-3.846, 6.662, -1.178], [-5.77, -3.331, -1.178], [-7.693, 0.0, -1.178], [-1.923, 9.993, -1.178], [-3.846, 0.0, 1.178], [-5.77, 3.331, 1.178], [-1.923, 3.331, 1.178], [-3.846, 6.662, 1.178], [-5.77, -3.331, 1.178], [-7.693, 0.0, 1.178], [-1.923, 9.993, 1.178], [-1.923, 1.11, 1.963], [-3.846, 4.442, 1.963], [-7.693, -2.221, 1.963], [-1.923, 7.773, 1.963], [-3.846, -2.221, 1.963], [-5.77, 1.11, 1.963], [-7.693, 4.442, 1.963], [-1.923, 1.11, 4.318], [-3.846, 4.442, 4.318], [-7.693, -2.221, 4.318], [-1.923, 7.773, 4.318], [-3.846, -2.221, 4.318], [-5.77, 1.11, 4.318], [-7.693, 4.442, 4.318], [-7.693, -4.442, 5.104], [-1.923, 5.552, 5.104], [-5.77, -1.11, 5.104], [-7.693, 2.221, 5.104], [-1.923, -1.11, 5.104], [-3.846, 2.221, 5.104], [-5.77, 5.552, 5.104], [-5.845, 5.588, 7.38], [-1.92, -1.154, 7.433], [-7.71, 2.299, 7.489], [-7.697, -4.377, 7.456], [-5.739, -1.143, 7.482], [-3.818, 2.208, 7.517], [-1.92, 5.581, 7.545], [-5.746, 3.395, 8.206], [-0.079, 0.054, 8.22], [-7.637, 0.059, 8.2], [-3.957, 6.629, 8.341], [-3.805, -0.046, 8.295], [-1.925, 3.376, 8.38], [-5.784, -3.339, 8.399], [-1.849, 7.385, 10.394], [-5.325, 6.854, 10.341], [-5.327, 4.19, 10.37], [-8.269, -3.525, 10.436], [-0.609, -0.19, 10.493], [-7.214, 0.381, 10.495], [-3.288, -0.448, 10.577], [-2.763, 4.876, 10.621], [-5.244, 1.656, 10.691], [-5.755, -3.787, 10.849], [-6.268, -1.328, 11.821], [-2.409, 2.271, 11.855], [-7.248, 3.845, 11.877], [-3.472, 7.167, 12.048], [-7.634, -5.203, 12.438], [-3.909, -1.998, 12.546], [-9.123, 2.17, 12.599], [-8.653, -0.318, 12.592], [-5.333, 5.539, 12.582], [-4.756, 3.127, 12.603], [-1.903, -0.244, 12.644], [-8.204, -2.739, 12.718], [-4.272, 0.537, 12.684], [-6.718, 1.399, 12.776], [-2.927, 4.764, 13.183], [-5.82, -3.602, 13.225], [-6.204, -1.064, 14.409], [-2.353, 2.232, 14.423], [-7.171, 3.892, 14.441], [-3.307, 7.27, 14.519], [-0.446, 0.024, 14.776], [-5.259, 1.694, 14.818], [-4.185, -3.292, 14.9], [-1.314, 5.042, 14.91], [-8.136, 1.134, 15.307], [-3.323, -0.526, 15.297], [-4.323, 4.456, 15.377], [-7.214, -3.882, 15.38], [-1.891, 3.624, 16.907], [-5.727, 0.304, 16.866], [-2.84, 8.639, 16.879], [-6.693, 5.293, 16.911], [-2.351, 6.129, 16.92], [-6.215, 2.789, 16.876], [-1.409, 1.125, 16.858], [-5.241, -2.198, 16.892], [-7.632, -1.361, 16.912], [-3.818, 1.961, 16.874], [-8.627, 3.623, 16.863], [-4.759, 6.966, 16.93], [-8.133, 1.137, 18.398], [-4.289, 4.457, 18.429], [-7.174, -3.872, 18.404], [-3.327, -0.528, 18.4], [-2.375, 2.242, 18.912], [-6.213, -1.089, 18.906], [-3.333, 7.236, 18.922], [-7.173, 3.904, 18.913], [-1.413, 5.023, 19.426], [-5.25, 1.686, 19.42], [-0.448, 0.014, 19.39], [-4.281, -3.31, 19.425], [-2.859, 0.841, 20.941], [-6.688, -2.451, 20.876], [-3.813, 5.843, 20.963], [-7.66, 2.504, 20.934], [-3.336, 3.355, 20.954], [-7.182, 0.036, 20.933], [-2.376, -1.648, 20.948], [-6.208, -4.982, 20.895], [-0.936, 2.523, 20.902], [-4.752, -0.803, 20.941], [-1.886, 7.509, 20.944], [-5.725, 4.181, 20.952]]}, "structure_relaxed_in_r2scan": {"lattice_angstrom": [[-1.923, 9.993, 0.0], [-7.693, -6.662, 0.0], [-0.74, -4.917, 37.863]], "species": ["Ta", "Ta", "Ta", "Ta", "V", "V", "V", "V", "Ta", "Ta", "Ta", "Ta", "Si", "V", "V", "V", "V", "V", "V", "V", "V", "V", "V", "V", "Si", "Si", "Si", "Si", "Ta", "Si", "Si", "Si", "Si", "Si", "Si", "Si", "Si", "Si", "V", "Si", "Si", "Si", "Si", "Si", "Si", "Si", "Si", "Si", "Si", "Si", "Si", "Si", "Si", "Si", "Si", "Si", "Si", "Si", "Si", "Si", "Si", "Si", "Si", "Si", "Si", "Si", "Si", "Si", "Si", "Si", "Si", "Si", "Si", "Si", "Si", "Si", "Si", "Si", "Si", "Si", "Si", "Si", "Si", "Si", "Si", "Si", "Si", "Si", "Si", "Si", "Si", "Si", "Si", "Si", "Si", "Si", "Si", "Si", "Si", "Si", "Si", "Si", "Si", "Si", "Si", "Si", "Si", "Si", "Si", "Si", "Si", "Si", "Si", "Si", "Si", "Si", "Si", "Si", "Si", "Si", "Si", "Si", "Si", "Si", "Si", "Si", "Si", "Si", "Si", "Si", "Ta", "Si", "V", "Si", "Si", "Si", "Si", "V", "V", "V", "V", "V", "V", "V", "V", "V", "V", "Si", "Si", "Ta", "Ta", "Ta", "Ta", "V", "V", "V", "V", "Ta", "Ta", "Ta", "Ta", "V", "V", "V", "V", "V", "V", "V", "V", "V", "V", "V", "V", "Ta", "Ta", "Ta", "Ta", "V", "V", "V", "V", "Ta", "Ta", "Ta", "Ta", "V", "V", "V", "V", "V", "V", "V", "V", "V", "V", "V", "V"], "cartesian_positions_angstrom": [[-7.395, -1.772, -15.472], [-4.489, 6.602, -15.362], [-3.508, 1.622, -15.378], [-8.346, 3.296, -15.38], [-6.383, 1.138, -15.023], [-5.455, -3.948, -14.84], [-1.601, -0.623, -14.847], [-2.561, 4.372, -14.804], [-5.452, 3.822, -14.525], [-4.469, -1.167, -14.515], [-1.62, 7.171, -14.526], [-0.638, 2.175, -14.45], [-6.953, -0.393, -13.332], [-5.049, 1.269, -12.915], [-4.02, 7.896, -12.808], [-7.849, 4.656, -12.754], [-7.365, 2.116, -12.838], [-2.6, 0.419, -12.732], [-6.392, -2.8, -12.687], [-3.099, 2.843, -12.655], [-1.067, 4.673, -12.674], [-5.929, 6.284, -12.612], [-2.022, 9.625, -12.624], [-3.454, 5.355, -12.578], [-5.452, 3.863, -12.046], [-0.733, 2.211, -11.936], [-4.494, -1.232, -11.939], [-1.612, 7.048, -11.977], [-6.746, -0.044, -10.838], [-1.702, -0.975, -10.73], [-4.342, 6.637, -10.661], [-4.063, 0.765, -10.644], [-2.276, 3.898, -10.623], [-5.488, -3.898, -10.617], [-7.042, -5.808, -10.504], [-7.535, -2.414, -10.545], [-5.941, 2.354, -10.424], [-8.44, 1.888, -10.436], [-1.759, 1.236, -9.912], [-3.828, 0.08, -8.324], [-3.893, 6.655, -8.328], [0.021, -0.005, -8.344], [-7.626, -0.023, -8.33], [-1.922, 3.45, -8.307], [-5.729, -3.358, -8.279], [-5.793, 3.27, -8.218], [-7.656, -2.21, -7.457], [-1.904, 7.737, -7.521], [-3.825, -2.164, -7.498], [-3.885, 4.447, -7.477], [-7.704, 4.435, -7.439], [-1.912, 1.177, -7.44], [-5.761, 1.084, -7.405], [-7.693, -2.221, -5.104], [-1.923, 7.773, -5.104], [-5.77, 1.11, -5.104], [-7.693, 4.442, -5.104], [-1.923, 1.11, -5.104], [-3.846, 4.442, -5.104], [-3.846, -2.221, -5.104], [-5.77, -1.11, -4.318], [-7.693, 2.221, -4.318], [-3.846, 2.221, -4.318], [-5.77, 5.552, -4.318], [-7.693, -4.442, -4.318], [-1.923, 5.552, -4.318], [-1.923, -1.11, -4.318], [-5.77, -1.11, -1.963], [-7.693, 2.221, -1.963], [-3.846, 2.221, -1.963], [-5.77, 5.552, -1.963], [-7.693, -4.442, -1.963], [-1.923, 5.552, -1.963], [-1.923, -1.11, -1.963], [-3.846, 0.0, -1.178], [-5.77, 3.331, -1.178], [-1.923, 3.331, -1.178], [-3.846, 6.662, -1.178], [-5.77, -3.331, -1.178], [-7.693, 0.0, -1.178], [-1.923, 9.993, -1.178], [-3.846, 0.0, 1.178], [-5.77, 3.331, 1.178], [-1.923, 3.331, 1.178], [-3.846, 6.662, 1.178], [-5.77, -3.331, 1.178], [-7.693, 0.0, 1.178], [-1.923, 9.993, 1.178], [-1.923, 1.11, 1.963], [-3.846, 4.442, 1.963], [-7.693, -2.221, 1.963], [-1.923, 7.773, 1.963], [-3.846, -2.221, 1.963], [-5.77, 1.11, 1.963], [-7.693, 4.442, 1.963], [-1.923, 1.11, 4.318], [-3.846, 4.442, 4.318], [-7.693, -2.221, 4.318], [-1.923, 7.773, 4.318], [-3.846, -2.221, 4.318], [-5.77, 1.11, 4.318], [-7.693, 4.442, 4.318], [-7.693, -4.442, 5.104], [-1.923, 5.552, 5.104], [-5.77, -1.11, 5.104], [-7.693, 2.221, 5.104], [-1.923, -1.11, 5.104], [-3.846, 2.221, 5.104], [-5.77, 5.552, 5.104], [-5.866, 5.591, 7.376], [-1.934, -1.136, 7.425], [-7.723, 2.288, 7.489], [-7.714, -4.377, 7.456], [-5.759, -1.146, 7.482], [-3.836, 2.217, 7.505], [-1.969, 5.593, 7.555], [-5.762, 3.398, 8.207], [-0.083, 0.054, 8.23], [-7.669, 0.055, 8.226], [-4.007, 6.666, 8.342], [-3.818, -0.036, 8.293], [-1.944, 3.37, 8.377], [-5.811, -3.346, 8.381], [-1.824, 7.372, 10.399], [-5.401, 6.854, 10.354], [-5.274, 4.164, 10.386], [-8.259, -3.453, 10.451], [-0.586, -0.264, 10.506], [-7.197, 0.362, 10.526], [-3.318, -0.449, 10.598], [-2.728, 4.879, 10.622], [-5.251, 1.656, 10.716], [-5.784, -3.862, 10.844], [-6.284, -1.366, 11.816], [-2.363, 2.251, 11.858], [-7.216, 3.778, 11.837], [-3.468, 7.167, 12.051], [-7.617, -5.208, 12.454], [-3.902, -1.976, 12.55], [-9.11, 2.163, 12.642], [-8.652, -0.286, 12.623], [-5.325, 5.557, 12.61], [-4.71, 3.11, 12.638], [-1.877, -0.242, 12.635], [-8.223, -2.731, 12.772], [-4.256, 0.538, 12.691], [-6.693, 1.378, 12.809], [-2.929, 4.806, 13.19], [-5.828, -3.58, 13.225], [-6.192, -1.067, 14.409], [-2.319, 2.257, 14.428], [-7.137, 3.897, 14.42], [-3.304, 7.282, 14.52], [-0.429, 0.036, 14.755], [-5.233, 1.711, 14.811], [-4.167, -3.29, 14.873], [-1.292, 5.033, 14.919], [-8.116, 1.148, 15.326], [-3.294, -0.519, 15.305], [-4.298, 4.465, 15.405], [-7.182, -3.879, 15.411], [-1.864, 3.637, 16.911], [-5.697, 0.318, 16.858], [-2.815, 8.65, 16.872], [-6.66, 5.309, 16.901], [-2.325, 6.13, 16.931], [-6.192, 2.808, 16.872], [-1.385, 1.137, 16.848], [-5.212, -2.19, 16.878], [-7.606, -1.346, 16.911], [-3.797, 1.971, 16.874], [-8.599, 3.628, 16.857], [-4.737, 6.973, 16.919], [-8.106, 1.148, 18.398], [-4.271, 4.47, 18.422], [-7.152, -3.862, 18.39], [-3.302, -0.517, 18.392], [-2.344, 2.26, 18.906], [-6.18, -1.076, 18.902], [-3.298, 7.249, 18.914], [-7.149, 3.928, 18.903], [-1.385, 5.035, 19.433], [-5.226, 1.699, 19.423], [-0.425, 0.026, 19.394], [-4.26, -3.296, 19.428], [-2.83, 0.852, 20.935], [-6.662, -2.435, 20.889], [-3.784, 5.863, 20.963], [-7.633, 2.516, 20.932], [-3.31, 3.363, 20.952], [-7.148, 0.05, 20.939], [-2.348, -1.639, 20.945], [-6.182, -4.967, 20.882], [-0.903, 2.535, 20.887], [-4.728, -0.79, 20.947], [-1.86, 7.523, 20.943], [-5.703, 4.191, 20.952]]}}, {"contact_face": "(111)", "contact_strains_percent": [1.4, 1.4], "area_angstrom2": 89.7, "formula": "Si111Ta25V63", "electron_barrier_eV": 0.27, "hole_barrier_eV": 0.85, "interface_energy_J_per_m2": -0.03, "rough_electron_barriers_at_the_semiconductors_upper_and_lower_faces_from_the_field_in_its_middle_eV": [0.32, 0.22], "depth_of_the_deepest_atom_whose_bonding_differs_from_the_bulks_angstrom": 4.0, "k_mesh": [4, 4, 1], "largest_force_eV_per_angstrom": 0.098, "relaxation_settled": true, "thickest_mixed_layer_angstrom": 2.2, "contact_atoms": 88, "contact_atoms_over_3.6_angstrom_from_the_semiconductors": 52, "structure_from_the_learned_potential": {"lattice_angstrom": [[-1.923, 9.993, 0.0], [-7.693, -6.662, 0.0], [-2.762, -0.005, 37.956]], "species": ["Ta", "Ta", "Ta", "Ta", "V", "V", "V", "V", "Ta", "Ta", "Ta", "Ta", "V", "V", "V", "V", "V", "V", "V", "V", "V", "V", "V", "V", "Si", "Si", "Si", "Si", "Si", "Si", "Si", "Si", "Si", "Si", "Si", "Si", "Si", "V", "Ta", "Si", "Si", "Si", "Si", "Si", "Si", "Si", "Si", "Si", "Si", "Si", "Si", "Si", "Si", "Si", "Si", "Si", "Si", "Si", "Si", "Si", "Si", "Si", "Si", "Si", "Si", "Si", "Si", "Si", "Si", "Si", "Si", "Si", "Si", "Si", "Si", "Si", "Si", "Si", "Si", "Si", "Si", "Si", "Si", "Si", "Si", "Si", "Si", "Si", "Si", "Si", "Si", "Si", "Si", "Si", "Si", "Si", "Si", "Si", "Si", "Si", "Si", "Si", "Si", "Si", "Si", "Si", "Si", "Si", "Si", "Si", "Si", "Si", "Si", "Si", "Si", "Si", "Si", "Si", "Si", "Si", "Si", "Si", "Si", "V", "V", "Si", "Si", "Si", "Si", "Si", "Si", "Si", "Si", "Si", "Si", "Si", "Si", "Si", "Si", "V", "V", "V", "V", "V", "V", "V", "V", "V", "V", "V", "V", "Ta", "Ta", "Ta", "Ta", "V", "V", "V", "V", "Ta", "Ta", "Ta", "Ta", "V", "V", "V", "V", "V", "V", "V", "V", "V", "V", "V", "V", "Ta", "Ta", "Ta", "Ta", "V", "V", "V", "V", "Ta", "Ta", "Ta", "Ta", "V", "V", "V", "V", "V", "V", "V", "V", "V", "V", "V", "V"], "cartesian_positions_angstrom": [[-6.405, 0.955, -15.398], [-5.417, -4.076, -15.389], [-1.591, -0.727, -15.386], [-2.572, 4.264, -15.384], [-7.356, -1.832, -14.955], [-3.516, 1.499, -14.881], [-4.474, 6.468, -14.849], [-8.317, 3.155, -14.845], [-4.454, -1.272, -14.535], [-5.43, 3.706, -14.52], [-0.627, 2.033, -14.515], [-1.609, 7.067, -14.488], [-1.098, 4.561, -12.973], [-6.314, -2.951, -12.919], [-5.069, 1.209, -12.864], [-6.905, -0.399, -12.867], [-4.03, 7.89, -12.814], [-2.108, 9.576, -12.779], [-2.592, 0.412, -12.741], [-7.829, 4.596, -12.709], [-3.453, 5.289, -12.603], [-3.027, 2.832, -12.588], [-5.872, 6.212, -12.548], [-7.419, 2.076, -12.504], [-5.457, 3.753, -12.048], [-0.585, 2.105, -12.006], [-4.504, -1.264, -11.989], [-1.718, 7.081, -11.945], [-7.247, -1.95, -10.944], [-1.646, -0.883, -10.79], [-5.649, -3.859, -10.658], [-4.167, 6.686, -10.656], [-1.71, 3.83, -10.671], [-4.014, 0.765, -10.627], [-8.937, 3.841, -10.578], [-7.571, 0.383, -10.485], [-5.892, 2.174, -10.436], [-1.791, 1.337, -9.95], [-4.044, 4.2, -9.946], [-3.819, 0.018, -8.348], [-9.56, 3.375, -8.336], [-5.755, -3.368, -8.336], [-3.872, 6.618, -8.301], [-1.911, 3.36, -8.293], [-5.857, 3.259, -8.237], [-7.697, 0.046, -8.177], [-3.849, -2.226, -7.525], [-7.672, -2.213, -7.502], [-1.96, 7.8, -7.503], [-1.924, 1.119, -7.455], [-7.696, 4.467, -7.422], [-5.727, 1.082, -7.411], [-3.88, 4.393, -7.405], [-7.693, -2.221, -5.104], [-1.923, 7.773, -5.104], [-5.77, 1.11, -5.104], [-7.693, 4.442, -5.104], [-1.923, 1.11, -5.104], [-3.846, 4.442, -5.104], [-3.846, -2.221, -5.104], [-5.77, -1.11, -4.318], [-7.693, 2.221, -4.318], [-3.846, 2.221, -4.318], [-5.77, 5.552, -4.318], [-7.693, -4.442, -4.318], [-1.923, 5.552, -4.318], [-1.923, -1.11, -4.318], [-5.77, -1.11, -1.963], [-7.693, 2.221, -1.963], [-3.846, 2.221, -1.963], [-5.77, 5.552, -1.963], [-7.693, -4.442, -1.963], [-1.923, 5.552, -1.963], [-1.923, -1.11, -1.963], [-3.846, 0.0, -1.178], [-5.77, 3.331, -1.178], [-1.923, 3.331, -1.178], [-3.846, 6.662, -1.178], [-5.77, -3.331, -1.178], [-7.693, 0.0, -1.178], [-1.923, 9.993, -1.178], [-3.846, 0.0, 1.178], [-5.77, 3.331, 1.178], [-1.923, 3.331, 1.178], [-3.846, 6.662, 1.178], [-5.77, -3.331, 1.178], [-7.693, 0.0, 1.178], [-1.923, 9.993, 1.178], [-1.923, 1.11, 1.963], [-3.846, 4.442, 1.963], [-7.693, -2.221, 1.963], [-1.923, 7.773, 1.963], [-3.846, -2.221, 1.963], [-5.77, 1.11, 1.963], [-7.693, 4.442, 1.963], [-1.923, 1.11, 4.318], [-3.846, 4.442, 4.318], [-7.693, -2.221, 4.318], [-1.923, 7.773, 4.318], [-3.846, -2.221, 4.318], [-5.77, 1.11, 4.318], [-7.693, 4.442, 4.318], [-7.693, -4.442, 5.104], [-1.923, 5.552, 5.104], [-5.77, -1.11, 5.104], [-7.693, 2.221, 5.104], [-1.923, -1.11, 5.104], [-3.846, 2.221, 5.104], [-5.77, 5.552, 5.104], [-1.957, 5.488, 7.412], [-7.658, 2.182, 7.426], [-5.762, -1.139, 7.426], [-3.907, 2.167, 7.48], [-1.951, -1.1, 7.479], [-5.765, 5.534, 7.485], [-7.682, -4.472, 7.546], [-7.737, -0.048, 8.199], [-1.995, 3.283, 8.207], [-9.565, 3.247, 8.223], [-3.823, 6.668, 8.244], [-5.785, 3.328, 8.313], [-5.76, -3.309, 8.351], [-3.897, -0.034, 8.37], [-5.877, -0.941, 9.916], [-5.583, 6.455, 10.108], [-9.13, 2.457, 10.41], [-3.058, 5.923, 10.45], [-8.421, 0.179, 10.48], [-2.464, 3.562, 10.492], [-5.657, 3.956, 10.609], [-3.63, -0.997, 10.689], [-6.067, 1.395, 10.747], [-5.995, -3.344, 10.757], [-1.575, 0.171, 10.953], [-8.17, -4.279, 11.034], [-3.426, 1.963, 11.988], [-7.253, -1.44, 11.973], [-8.136, 3.781, 12.043], [-4.317, 7.197, 12.039], [-3.902, 4.57, 12.483], [-6.286, 5.426, 12.566], [-4.842, -2.141, 12.641], [-7.72, 1.199, 12.734], [-5.275, 0.262, 12.717], [-1.929, 6.222, 12.721], [-5.798, 2.798, 12.774], [-2.389, 8.758, 12.836], [-1.53, 3.727, 12.904], [-2.854, -0.416, 12.994], [-6.764, -3.841, 13.036], [-0.992, 1.2, 13.129], [-7.224, -1.271, 14.503], [-4.356, 7.03, 14.536], [-3.42, 2.062, 14.546], [-8.166, 3.68, 14.576], [-5.307, 4.278, 14.849], [-9.147, 0.921, 14.921], [-4.369, -0.749, 14.931], [-8.204, -4.039, 15.033], [-2.448, 4.838, 15.397], [-6.265, 1.484, 15.4], [-5.284, -3.509, 15.416], [-1.465, -0.198, 15.51], [-6.738, 3.985, 16.969], [-2.904, 7.306, 16.977], [-5.79, -1.009, 16.96], [-1.959, 2.329, 16.995], [-4.362, 3.162, 16.962], [-8.2, -0.174, 16.956], [-3.399, -1.851, 16.985], [-7.224, -5.179, 17.009], [-4.838, 5.643, 16.956], [-8.67, 2.306, 16.988], [-3.885, 0.654, 16.988], [-7.718, -2.668, 16.973], [-5.308, -3.509, 18.494], [-1.468, -0.183, 18.516], [-6.273, 1.488, 18.486], [-2.434, 4.824, 18.483], [-3.394, 2.045, 18.999], [-7.238, -1.288, 18.99], [-4.356, 7.035, 19.003], [-8.193, 3.708, 19.004], [-5.314, 4.266, 19.493], [-9.159, 0.934, 19.498], [-4.353, -0.734, 19.503], [-8.194, -4.063, 19.504], [-4.838, 1.763, 21.015], [-8.681, -1.565, 21.0], [-3.88, -3.233, 21.026], [-7.727, -6.562, 21.024], [-2.426, 0.923, 21.021], [-6.266, -2.407, 21.014], [-3.398, 5.933, 21.014], [-7.231, 2.593, 21.016], [-2.913, 3.43, 21.005], [-6.754, 0.106, 21.008], [-1.952, -1.558, 21.032], [-5.787, -4.889, 21.027]]}, "structure_relaxed_in_r2scan": {"lattice_angstrom": [[-1.923, 9.993, 0.0], [-7.693, -6.662, 0.0], [-2.755, -0.016, 37.943]], "species": ["Ta", "Ta", "Ta", "Ta", "V", "V", "V", "V", "Ta", "Ta", "Ta", "Ta", "V", "V", "V", "V", "V", "V", "V", "V", "V", "V", "V", "V", "Si", "Si", "Si", "Si", "Si", "Si", "Si", "Si", "Si", "Si", "Si", "Si", "Si", "V", "Ta", "Si", "Si", "Si", "Si", "Si", "Si", "Si", "Si", "Si", "Si", "Si", "Si", "Si", "Si", "Si", "Si", "Si", "Si", "Si", "Si", "Si", "Si", "Si", "Si", "Si", "Si", "Si", "Si", "Si", "Si", "Si", "Si", "Si", "Si", "Si", "Si", "Si", "Si", "Si", "Si", "Si", "Si", "Si", "Si", "Si", "Si", "Si", "Si", "Si", "Si", "Si", "Si", "Si", "Si", "Si", "Si", "Si", "Si", "Si", "Si", "Si", "Si", "Si", "Si", "Si", "Si", "Si", "Si", "Si", "Si", "Si", "Si", "Si", "Si", "Si", "Si", "Si", "Si", "Si", "Si", "Si", "Si", "Si", "Si", "V", "V", "Si", "Si", "Si", "Si", "Si", "Si", "Si", "Si", "Si", "Si", "Si", "Si", "Si", "Si", "V", "V", "V", "V", "V", "V", "V", "V", "V", "V", "V", "V", "Ta", "Ta", "Ta", "Ta", "V", "V", "V", "V", "Ta", "Ta", "Ta", "Ta", "V", "V", "V", "V", "V", "V", "V", "V", "V", "V", "V", "V", "Ta", "Ta", "Ta", "Ta", "V", "V", "V", "V", "Ta", "Ta", "Ta", "Ta", "V", "V", "V", "V", "V", "V", "V", "V", "V", "V", "V", "V"], "cartesian_positions_angstrom": [[-6.404, 0.946, -15.409], [-5.416, -4.076, -15.373], [-1.59, -0.73, -15.402], [-2.577, 4.256, -15.386], [-7.361, -1.833, -14.933], [-3.523, 1.499, -14.884], [-4.472, 6.48, -14.834], [-8.324, 3.154, -14.855], [-4.462, -1.269, -14.516], [-5.438, 3.703, -14.509], [-0.628, 2.04, -14.497], [-1.592, 7.064, -14.486], [-1.106, 4.559, -13.0], [-6.305, -2.955, -12.902], [-5.023, 1.228, -12.884], [-6.877, -0.414, -12.876], [-4.014, 7.889, -12.831], [-2.057, 9.564, -12.803], [-2.58, 0.443, -12.778], [-7.832, 4.568, -12.672], [-3.47, 5.311, -12.607], [-3.012, 2.86, -12.633], [-5.873, 6.204, -12.568], [-7.375, 2.058, -12.587], [-5.47, 3.756, -12.031], [-0.617, 2.104, -11.976], [-4.482, -1.264, -11.987], [-1.682, 7.076, -11.953], [-7.274, -1.942, -10.941], [-1.602, -0.853, -10.84], [-5.644, -3.872, -10.674], [-4.194, 6.737, -10.694], [-1.751, 3.868, -10.688], [-3.98, 0.72, -10.656], [-8.987, 3.809, -10.585], [-7.568, 0.414, -10.506], [-5.853, 2.145, -10.457], [-1.798, 1.375, -9.892], [-4.049, 4.281, -9.951], [-3.824, 0.012, -8.36], [-9.576, 3.358, -8.338], [-5.764, -3.375, -8.337], [-3.887, 6.598, -8.311], [-1.952, 3.374, -8.302], [-5.854, 3.254, -8.216], [-7.691, 0.039, -8.191], [-3.847, -2.229, -7.518], [-7.694, -2.218, -7.507], [-1.968, 7.773, -7.502], [-1.935, 1.136, -7.437], [-7.711, 4.449, -7.427], [-5.723, 1.078, -7.414], [-3.905, 4.352, -7.388], [-7.693, -2.221, -5.104], [-1.923, 7.773, -5.104], [-5.77, 1.11, -5.104], [-7.693, 4.442, -5.104], [-1.923, 1.11, -5.104], [-3.846, 4.442, -5.104], [-3.846, -2.221, -5.104], [-5.77, -1.11, -4.318], [-7.693, 2.221, -4.318], [-3.846, 2.221, -4.318], [-5.77, 5.552, -4.318], [-7.693, -4.442, -4.318], [-1.923, 5.552, -4.318], [-1.923, -1.11, -4.318], [-5.77, -1.11, -1.963], [-7.693, 2.221, -1.963], [-3.846, 2.221, -1.963], [-5.77, 5.552, -1.963], [-7.693, -4.442, -1.963], [-1.923, 5.552, -1.963], [-1.923, -1.11, -1.963], [-3.846, 0.0, -1.178], [-5.77, 3.331, -1.178], [-1.923, 3.331, -1.178], [-3.846, 6.662, -1.178], [-5.77, -3.331, -1.178], [-7.693, 0.0, -1.178], [-1.923, 9.993, -1.178], [-3.846, 0.0, 1.178], [-5.77, 3.331, 1.178], [-1.923, 3.331, 1.178], [-3.846, 6.662, 1.178], [-5.77, -3.331, 1.178], [-7.693, 0.0, 1.178], [-1.923, 9.993, 1.178], [-1.923, 1.11, 1.963], [-3.846, 4.442, 1.963], [-7.693, -2.221, 1.963], [-1.923, 7.773, 1.963], [-3.846, -2.221, 1.963], [-5.77, 1.11, 1.963], [-7.693, 4.442, 1.963], [-1.923, 1.11, 4.318], [-3.846, 4.442, 4.318], [-7.693, -2.221, 4.318], [-1.923, 7.773, 4.318], [-3.846, -2.221, 4.318], [-5.77, 1.11, 4.318], [-7.693, 4.442, 4.318], [-7.693, -4.442, 5.104], [-1.923, 5.552, 5.104], [-5.77, -1.11, 5.104], [-7.693, 2.221, 5.104], [-1.923, -1.11, 5.104], [-3.846, 2.221, 5.104], [-5.77, 5.552, 5.104], [-1.932, 5.515, 7.419], [-7.677, 2.215, 7.441], [-5.754, -1.094, 7.403], [-3.899, 2.192, 7.488], [-1.976, -1.087, 7.475], [-5.775, 5.586, 7.454], [-7.673, -4.45, 7.545], [-7.727, -0.01, 8.216], [-1.983, 3.312, 8.234], [-9.602, 3.273, 8.249], [-3.816, 6.68, 8.229], [-5.787, 3.39, 8.299], [-5.767, -3.265, 8.365], [-3.901, -0.008, 8.394], [-5.878, -0.96, 9.889], [-5.527, 6.336, 10.12], [-9.117, 2.402, 10.433], [-3.035, 5.867, 10.471], [-8.422, 0.136, 10.514], [-2.48, 3.526, 10.538], [-5.639, 3.886, 10.657], [-3.639, -1.088, 10.681], [-6.076, 1.375, 10.808], [-5.959, -3.362, 10.76], [-1.589, 0.114, 10.929], [-8.145, -4.288, 11.016], [-3.448, 1.93, 11.993], [-7.218, -1.44, 11.969], [-8.163, 3.756, 12.045], [-4.311, 7.154, 12.032], [-3.899, 4.555, 12.554], [-6.283, 5.384, 12.594], [-4.827, -2.176, 12.683], [-7.736, 1.176, 12.762], [-5.277, 0.237, 12.772], [-1.93, 6.209, 12.749], [-5.805, 2.792, 12.816], [-2.396, 8.71, 12.838], [-1.512, 3.702, 12.908], [-2.872, -0.455, 12.968], [-6.756, -3.844, 13.043], [-0.999, 1.169, 13.081], [-7.217, -1.288, 14.51], [-4.34, 7.009, 14.538], [-3.4, 2.043, 14.544], [-8.172, 3.656, 14.568], [-5.299, 4.246, 14.861], [-9.146, 0.904, 14.917], [-4.35, -0.766, 14.935], [-8.191, -4.073, 15.009], [-2.438, 4.822, 15.417], [-6.262, 1.468, 15.424], [-5.275, -3.53, 15.431], [-1.46, -0.217, 15.501], [-6.734, 3.966, 16.964], [-2.896, 7.29, 16.978], [-5.782, -1.032, 16.965], [-1.941, 2.317, 16.99], [-4.348, 3.146, 16.959], [-8.188, -0.195, 16.966], [-3.387, -1.87, 16.981], [-7.215, -5.19, 17.003], [-4.826, 5.622, 16.954], [-8.659, 2.291, 16.984], [-3.874, 0.642, 16.983], [-7.704, -2.691, 16.972], [-5.301, -3.526, 18.489], [-1.459, -0.192, 18.5], [-6.266, 1.474, 18.483], [-2.423, 4.806, 18.481], [-3.383, 2.031, 18.994], [-7.23, -1.303, 18.99], [-4.346, 7.02, 18.995], [-8.191, 3.698, 19.002], [-5.309, 4.247, 19.5], [-9.154, 0.915, 19.502], [-4.347, -0.749, 19.502], [-8.187, -4.074, 19.51], [-4.828, 1.747, 21.01], [-8.678, -1.584, 21.004], [-3.87, -3.251, 21.025], [-7.72, -6.575, 21.022], [-2.423, 0.917, 21.019], [-6.264, -2.415, 21.023], [-3.394, 5.913, 21.005], [-7.227, 2.583, 21.013], [-2.904, 3.417, 21.01], [-6.746, 0.09, 21.001], [-1.946, -1.572, 21.018], [-5.782, -4.902, 21.034]]}}], "notes_on_the_results": {"notes": ["in all of its cells the two crystals have mixed, so the interface isn't abrupt: the barrier there is that of the mixed layer found, and not of the contact's own crystal and face, and the interface energy includes the heat of that reaction, as far as this thin cell and short search let it go", "the search could add or remove atoms at the chemical potentials given, as if from a reservoir, and the interface energy includes what that gained; had the two crystals been their only source, with pure elements left over, the same cells would give −0.05 J/m², or less if those elements reacted in turn"]}, "run_times": ["structure search with the learned potential PET-MAD, 2 runs (197 to 199 atoms): 1,240 to 1,382 s each on 16 vCPUs (AMD EPYC).", "r²SCAN relaxation in our DFT code, 2 runs (197 to 199 atoms): 241 to 252 s each on 16 vCPUs (AMD EPYC).", "r²SCAN single point in our DFT code (197 atoms): 1,083 s on 60 vCPUs (Intel Xeon).", "r²SCAN single point in our DFT code (199 atoms): 175 s on 60 vCPUs (Intel Xeon)."]}